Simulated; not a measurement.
{"step": "H2O* + Cl* → HCl* + OH*", "face": "C54-TiSi₂(111)", "about": "Part of a network of reactions for the thermal atomic layer deposition of TiSi2 on itself. The slab was cut from the crystal at rev-vdW-DF2's lattice (a = 4.805, b = 8.267, c = 8.541 Å), and is 6.9 Å thick, with its lowest 42% of atoms held and Si outermost. In rev-vdW-DF2 it had the lowest surface energy of 26 endings of 9 low-index faces that aren't polar, each in its smallest cell, at chemical potentials midway between those of the film's equilibria with its two neighbouring solids. In rev-vdW-DF2's tests of this slab with Cl, CO and an adatom, a finer k-mesh than the energies' moved an energy of adsorption by up to 0.01 eV (1.1%), a wider cell (where the site was the same) by 0.006 eV (0.5%), and more held layers by 0.04 eV (3.5%), where the percentages are of those energies' mean size. The film is taken to be this form of the crystal, though it may grow in another, or be amorphous.", "method": "Plane-wave PAW DFT in our DFT code. rev-vdW-DF2 made the structures and vibrations, from starts that learned potentials proposed, and r²SCAN+rVV10, optB88-vdW and RPBE are single points on those structures. optB88-vdW is close kin to rev-vdW-DF2, so their agreement shows little, and RPBE has no dispersion, so it binds large fragments too weakly. A star marks what is adsorbed. Each fragment is alone in its cell on a clean face, where a film that grows is crowded and rough. Energies are electronic, with no zero-point energy unless they say so. The slab is Ti24Si48, with its lowest 30 atoms held, in a cell of 1.36 nm² by 22.5 Å, with a dipole correction. Its k-mesh is 2×2 shifted for structures and 3×3 for energies, which are extrapolated from a Gaussian smearing of 0.2 eV. Each energy had a search for lower electronic states. rev-vdW-DF2's also tested for a magnet, and the other methods have spin only where it found one. Wavenumbers are with the slab held still, so by the reduced mass the stretch of a bond to one of its atoms is too low, by up to about half where that atom is much the lighter. Reactants and products are each at their lowest found, and apart, from runs that aren't among those timed here. Atoms count as bonded within 1.22 times the sum of their covalent radii plus 0.1 Å, and hollows of different stacking aren't told apart.", "search": "The learned potential PET-MAD began 18 scans and 40 guesses with the bonds half made, and refined the lowest, which it also tried at 24 other places. Another learned potential climbed from 32 copies of the lowest tops. DFT tried 3 of the lowest paths, and a lower one may exist. Moves between sites and conformers are taken to be faster than the step. One calculator jumped between all these structures, which is the likely cause of any warning on its trajectory's energy.", "known_errors": ["Against 15 barriers of small molecules on Ru, Rh, Ir and NiAl, derived from measurements (three are those of functionals that match molecular beams, one of them RPBE), the mean absolute error was 0.41 eV (46% of the mean size) in rev-vdW-DF2, 0.50 (55%) in r²SCAN+rVV10, 0.35 (39%) in optB88-vdW and 0.16 (18%) in RPBE. On average rev-vdW-DF2 put the 7 from the gas 0.56 eV (77%) too low, the 5 splittings on the surface 0.29 eV (31%) too low and the 3 recombinations 0.28 eV (22%) too high. In rev-vdW-DF2, 29 differences between them of over 0.2 eV (0.87 on average) were 58% off, and 86% had the right sign. So rev-vdW-DF2 missed our pass mark (0.2 eV and 25%, with differences under 50% off and 85% right in sign). RPBE met it. Trends between faces are barely tested. No measured case had a halogen, a precursor or a large ligand, or was on Mo or a silicide.", "A random 162 steps were searched again on PET-MAD alone, about three times as hard and from another seed. In rev-vdW-DF2 its top was over 0.1 eV lower (about 14% of a typical barrier) in 24, and that much higher in 11. Only 10 of the lower ones were converged saddles that lead to the products, and those were at most 0.5 eV lower.", "As a test of the program alone, VASP made r²SCAN+rVV10 single points on the same structures for 1099 steps of smaller fragments without spin. Its barriers differed from our DFT code's by a mean 0.004 eV (0.6% of their mean size), and by at most 0.03."], "outcome": "The top is a saddle that was converged on DFT's forces, with a negative curvature along its mode. DFT relaxations from its two sides gave the structures before and after it. Those could stop at 0.05 eV/Å, so either may be a shelf and no true minimum.", "top_above_the_reactants_eV": {"rev-vdW-DF2": 0.34, "r²SCAN+rVV10": 0.42, "optB88-vdW": 0.3, "RPBE": 0.28, "range": "0.14 eV, 42% of their mean size (0.12 eV without RPBE)"}, "reaction_energy_eV": {"rev-vdW-DF2": 0.27, "r²SCAN+rVV10": 0.32, "optB88-vdW": 0.25, "RPBE": 0.21, "range": "0.11 eV, 42% of their mean size (0.07 eV without RPBE)", "signs": "agree"}, "rates": {"about": "By transition-state theory, at kT/h over the highest in free energy of the top and the two sides, with no tunnelling, diffusion or count of equivalent paths. Where two fragments meet, a constant is per site, and is to be multiplied by both coverages. The adsorbate's atoms vibrate harmonically on a rigid slab, with imaginary modes and those under 50 cm⁻¹ raised to that, which understates the entropy of what is loosely bound.", "°C": [200, 300, 400], "forward": {"rev-vdW-DF2_zero_point_change_to_the_top_eV": -0.11, "rev-vdW-DF2_prefactor_over_the_top_at_300_°C_per_s": "1.1e+12", "log10_rate_constant_per_s": {"rev-vdW-DF2": [9.6, 10.0, 10.3], "r²SCAN+rVV10": [8.7, 9.3, 9.7], "optB88-vdW": [10.1, 10.4, 10.6], "RPBE": [10.3, 10.5, 10.7], "range": [1.6, 1.2, 1.0], "range_without_RPBE": [1.4, 1.1, 0.9]}}, "backward": {"rev-vdW-DF2_zero_point_change_to_the_top_eV": -0.01, "rev-vdW-DF2_prefactor_over_the_top_at_300_°C_per_s": "5.2e+11", "log10_rate_constant_per_s": {"rev-vdW-DF2": [11.1, 11.2, 11.2], "r²SCAN+rVV10": [10.7, 10.9, 11.0], "optB88-vdW": [11.3, 11.4, 11.4], "RPBE": [11.1, 11.1, 11.2], "range": [0.6, 0.5, 0.4], "range_without_RPBE": [0.6, 0.5, 0.4]}}}, "in_rev-vdW-DF2": {"apart": {"H2O*": "O to 1 Ti", "Cl*": "Cl to 1 Si and 1 Ti", "HCl*": "no bond to the slab", "OH*": "O to 1 Si and 1 Ti"}, "along_the_path": {"before": {"eV_against_the_top_on_the_structures_mesh": -0.29, "parting_O1–H2_Å": 1.01, "forming_H2–Cl4_Å": 2.1, "bonded": "O to 1 Si; Cl to 1 Ti"}, "top": {"eV_against_the_top_on_the_structures_mesh": 0.0, "parting_O1–H2_Å": 1.48, "forming_H2–Cl4_Å": 1.42, "bonded": "O to 1 Si"}, "after": {"eV_against_the_top_on_the_structures_mesh": -0.07, "parting_O1–H2_Å": 1.8, "forming_H2–Cl4_Å": 1.32, "bonded": "O to 1 Si"}}, "at_the_top": {"bonds_to_the_slab_Å": {"O1–Si(s)": [1.77]}, "own_bonds_Å": {"O1–H3": 0.98, "H2–Cl4": 1.42}, "bader_charge_e": -0.81, "bader_charges_e": {"O1": -1.32, "H2": 0.44, "H3": 0.56, "Cl4": -0.5}, "work_function_eV": {"clean": 4.68, "with_it": 4.61}, "largest_move_of_a_slab_atom_Å": 0.3, "wavenumbers_cm-1": "97i 58 87 112 151 389 448 754 844 1054 1362 3630", "structure_Å": "O1 0.00 0.00 1.91; H2 -1.41 0.41 2.03; H3 0.58 0.60 2.41; Cl4 -2.78 0.77 2.04; Si(s) 0.46 -0.24 0.22"}}, "run_times": ["a search for a fragment's poses with the learned potential PET-MAD (75 atoms): 189 s on 16 vCPUs (AMD EPYC).", "a search for a step's saddles with the learned potential PET-MAD (76 atoms): 1,161 s on 16 vCPUs (AMD EPYC).", "rev-vdW-DF2 search for a saddle and its ends in our DFT code, with the learned potential PET-MAD choosing the steps, 2 runs (76 atoms): 85 to 524 s each on 16 vCPUs (AMD EPYC).", "rev-vdW-DF2 relaxation of a slab in our DFT code (72 atoms): 25 s on 16 vCPUs (AMD EPYC).", "rev-vdW-DF2 single point on a slab in our DFT code, with a search for lower electronic states, 3 runs (72 to 76 atoms): 15 to 178 s each on 16 vCPUs (AMD EPYC).", "r²SCAN+rVV10 single point on a slab in our DFT code, with a search for lower electronic states, 2 runs (72 to 76 atoms): 68 to 204 s each on 16 vCPUs (AMD EPYC, Intel Xeon).", "optB88-vdW single point on a slab in our DFT code, with a search for lower electronic states, 2 runs (72 to 76 atoms): 23 to 35 s each on 16 vCPUs (AMD EPYC).", "RPBE single point on a slab in our DFT code, with a search for lower electronic states, 2 runs (72 to 76 atoms): 24 to 31 s each on 16 vCPUs (AMD EPYC).", "searches for saddles and their ends with a learned potential, and not DFT (76 atoms): 28 s on one shared H100.", "rev-vdW-DF2 force constants of an adsorbate by finite differences in our DFT code (76 atoms): 247 s on 16 vCPUs (AMD EPYC)."]}